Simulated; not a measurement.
{"formula": "PbTiS2", "space_group": "R-3m", "property": "relaxed structure and formation energy", "method": {"name": "r²SCAN", "program": "our DFT code", "known_error": "On compounds other than oxides and halides in our tests, it missed measured formation enthalpies by 0.06 eV per atom and volumes by 1.6% on average. Its competing phases and elements may have used any of our builds. Put on one zero, their energies agreed within 0.13 meV per atom in nine of ten, but about one magnetic run in fifty ended in another state."}, "notes": ["A learned potential took the relaxation's first steps, and DFT finished it. No distortion of lower symmetry was looked for, except any that an order of spins or orbitals brings, so the crystal may be unstable against one.", "The values with spin–orbit coupling rest on a further run, with no atom moved and the spins started along c. All the others leave it out. In our tests on six compounds, our DFT code and VASP differed by 0.01 eV per atom on average in the coupling's effect on the formation energy.", "The hull is built from a list of measured and predicted phases of these elements, in the same method. Most of those were relaxed by a learned potential and then loosely by DFT, which in a few left the potential's cell as it was.", "In our tests the cohesive energies of 22 transition metals missed by 0.4 eV per atom on average, and a compound carries its elements' errors in proportion.", "Without spin–orbit coupling, which lowers free atoms of Tl, Pb, Bi and Po, the cohesive energy is too high.", "The states at the Fermi level are averaged over about 0.1 eV.", "The formation energy is relative to fcc Pb, ω-Ti (lower in r²SCAN than its usual form) and orthorhombic S₈.", "Our list of phases has no other structure of this formula, so none was compared.", "Without a U, r²SCAN can turn an insulating sulfide or selenide with moments into a metal, as r²SCAN did GaV₄S₈ in our tests, though most such metals had no gap in HSE06 either."], "caution": "Some of these results are doubtful; see the notes after them.", "structure": {"cell": {"a": 3.449, "c": 26.076}, "sites": [["Pb", "3a", 0, 0, 0], ["Ti", "3b", 0, 0, 0.5], ["S", "6c", 0, 0, 0.1123]], "relaxed_in": "r²SCAN", "before_relaxation": {"source": "a calculated one from the Alexandria database", "space_group": "R-3m", "cell": {"a": 3.438, "c": 26.246}, "sites": [["Pb", "3a", 0, 0, 0], ["Ti", "3b", 0, 0, 0.5], ["S", "6c", 0, 0, 0.112]]}}, "values": {"formation_energy_eV_per_atom": -1.188, "energy_above_hull_meV_per_atom": 4, "cohesive_energy_eV_per_atom": 4.54, "band_gap_eV": 0.0, "states_at_fermi_level_per_eV_per_atom": 0.55, "unenhanced_sommerfeld_coefficient_mJ_per_K2_per_mol_of_atoms": 1.29, "density_g_per_cm3": 5.92, "volume_Å3_per_atom": 22.38, "magnetic_order": "ferromagnetic", "kind_of_order_is_decided_in_this_method": false, "net_moment_μB_per_formula_unit": 0.49, "formation_energy_with_spin_orbit_eV_per_atom": -1.177, "band_gap_with_spin_orbit_eV": 0.0, "states_at_fermi_level_with_spin_orbit_per_eV_per_atom": 0.58, "dimensions_of_bonding": 3, "is_polar": false, "nearest_neighbours_Å": {"Ti–S": 2.44, "Pb–S": 2.93}, "neighbours": {"Pb": "2 S at 2.93 Å (180° apart) and 6 Pb at 3.45 Å", "Ti": "6 S at 2.44 Å and 6 Ti at 3.45 Å [TiS₆ octahedron]", "S": "3 Ti at 2.44 Å and 1 Pb at 2.93 Å"}, "lowest_mixture_of_other_formulas": [{"formula": "Ti2S3", "space_group": "Cc", "share_of_atoms": 0.625, "formation_energy_eV_per_atom": -1.641, "structure_is_by_analogy": true}, {"formula": "PbS", "space_group": "Fm-3m", "share_of_atoms": 0.25, "formation_energy_eV_per_atom": -0.666, "structure_is_from": "the Materials Project"}, {"formula": "Pb", "share_of_atoms": 0.125}], "energy_above_that_mixture_meV_per_atom": 4}, "notes_on_the_results": {"notes": ["Through its 6 S, Ti shares edges with 6 Ti. That count leaves out Pb.", "The relaxed crystal is itself among the listed phases, one from Alexandria.", "The magnetic order is undecided, since the lowest states are too close to rank with confidence. DFT often gives a metal weak moments that the real one lacks, so this one's may not be real.", "Spin–orbit coupling takes its largest spin moment from 0.38 to 0.26 μB."]}, "run_times": {"relaxation_and_ground_state": ["The learned potential PET-MAD, first guess at the structure, which DFT may not use (4 atoms): 11 s on 4 vCPUs (Intel Xeon).", "Our DFT code, r²SCAN single point, 19 runs: from 3 s (4 atoms, 400 k-points, spin-polarised, light settings) to 49 s (8 atoms, 1,568 k-points, spin-polarised) on 4 vCPUs, summing to 4.1 min.", "Our DFT code, r²SCAN single point (16 atoms, 400 k-points, spin-polarised, light settings): 22 s on 16 vCPUs (AMD EPYC).", "Our DFT code, r²SCAN relaxation, 2 runs (4 atoms, spin-polarised): 19 s (512 k-points, 5 steps) and 85 s (3,136 k-points, 6 steps) on 4 vCPUs (Intel Xeon Platinum 8488C).", "Our DFT code, r²SCAN relaxation, 5 runs (spin-polarised): from 17 s (8 atoms, 1,568 k-points, 3 steps) to 3.9 min (16 atoms, 784 k-points, 5 steps) on 16 vCPUs, summing to 7.5 min.", "Our DFT code, r²SCAN relaxation (16 atoms, 144 k-points, spin-polarised, 3 steps): 4 s on one H100 GPU.", "Our DFT code, r²SCAN single point with band energies (4 atoms, 3,136 k-points, bands at 267 k-points, spin-polarised): 49 s on 4 vCPUs (Intel Xeon 6975P-C).", "Our DFT code, r²SCAN single point with density of states (4 atoms, 2,000 k-points, spin-polarised): 26 s on 4 vCPUs (Intel Xeon 6975P-C).", "Our DFT code, r²SCAN+SOC single point with density of states (4 atoms, 2,000 k-points): 19 s on 16 vCPUs (AMD EPYC).", "Together these used 2.7 vCPU-hours and 4 s of an H100."]}}